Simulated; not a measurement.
{"formula": "SrTaO2N", "space_group": "Cc", "property": "refractive index and optical absorption", "method": {"name": "r²SCAN by independent particles, moved to HSE06's gap, without excitons, local fields, phonons or spin–orbit coupling", "program": "dft", "known_error": "In our tests on 54 crystals with direct gaps over 1.2 eV, it missed the refractive index measured below the gap by 3% on average, while Abbe numbers were about a quarter too high, and absorption near the edge was often only half the measured."}, "notes": ["The onsets share the error of HSE06's gap. In our tests on 25 oxides of early transition metals to which it gave 2 to 4 eV, HSE06 missed the measured gap, mostly an edge of absorption, by 0.4 eV on average, and was usually too wide.", "The remaining notes are on the crystal's structure and ground state.", "The gap in r²SCAN is typically 20 to 30% too narrow, by our tests."], "caution": "Some of these results are doubtful; see the notes after them.", "values": {"refractive_index_at_long_wavelengths": 2.4, "electronic_permittivity": 5.75, "refractive_index_at_589_nm": 2.57, "refractive_index_at_589_nm_by_polarisation": {"along c": 2.28, "along a": 2.71, "along b": 2.71}, "birefringence_at_long_wavelengths": 0.29, "birefringence_at_589_nm": 0.426, "abbe_number": null, "onset_of_direct_absorption_at_1_per_μm_eV": 2.5, "onset_above_band_gap_eV": 0.19, "onset_of_direct_absorption_at_10_per_μm_eV": 3.33, "direct_absorption_at_589_nm_per_μm": 0, "efficiency_of_an_ideal_solar_cell_0.5_μm_thick_by_direct_absorption_percent": 12.5}, "structure": {"cell": {"a": 8.088, "b": 8.171, "c": 7.943, "beta": 90.11}, "sites": [["Sr", "4a", 0, 0.0032, 0], ["Sr", "4a", 0.0132, 0.4965, 0.4959], ["Ta", "4a", 0.247, 0.2464, 0.7477], ["Ta", "4a", 0.2635, 0.2361, 0.2453], ["O", "4a", 0.0186, 0.2619, 0.2043], ["O", "4a", 0.2301, 0.2594, 0.4925], ["O", "4a", 0.2748, 0.4955, 0.7422], ["O", "4a", 0.3022, 0.2564, 0.9928], ["N", "4a", 0.0144, 0.2518, 0.7762], ["N", "4a", 0.2607, 0.0016, 0.2427]], "relaxed_in": "r²SCAN", "starting_structure": "a calculated one from the Open Quantum Materials Database"}, "ground_state": {"method": "r²SCAN", "program": "dft", "energy_above_hull_meV_per_atom": 0, "magnetic_order": "none"}, "notes_on_the_results": {"notes": ["Every transition is moved up by 0.66 eV, which makes the least direct gap 2.32 eV, as in HSE06. That is also its band gap.", "The transition across r²SCAN's least direct gap, at Γ, is weak: its Kane energy 2|p|²/m is 0.22 eV, as a mean over polarisations. That is summed over the 2 transitions within about 0.03 eV of the lowest. The first transition at that point whose mean Kane energy is 1 eV or more lies 0.28 eV higher.", "Some polarisation reaches 1 per μm at 2.46 eV, and at 3.34 eV all of them do, a spread of 0.87 eV. The first polarisation lies at 22° from a and the last along c, 70° apart.", "Up to 9 eV, the mean ε₂, smoothed by 0.1 eV, has peaks of 5.4 at 5.2 eV and 5.7 at 6.5 eV.", "The mean index rises by 0.2740 from 656 to 486 nm, for an Abbe number of 5.8, which doesn't count, since the crystal absorbs at or near those wavelengths.", "Sunlight (AM1.5G) offers 8.7 mA/cm² above the band gap of 2.32 eV, of which a film 500 nm thick on a mirror, with no reflection at its front, absorbs 6.8. With only the radiative loss of a perfect absorber with that gap, a film's efficiency would be 12.5%.", "Spin–orbit coupling, which is left out, narrows the least direct gap by 0.08 eV, and may move the onsets by as much.", "The remaining notes are on the crystal's structure and ground state.", "The crystal's relaxation began in space group P1 with 20 atoms in the primitive cell, and ended within 0.03 Å of the higher symmetry of space group Cc."]}, "run_times": {"this_property": ["HSE06 single point (20 atoms, 32 k-points): 24 s on 16 vCPUs (Intel Xeon).", "r²SCAN single point with independent-particle optics (20 atoms, 72 k-points, 36-point k-mesh for the optics, 178 bands, k·p interpolation between the k-points): 2.9 min on 4 vCPUs (Intel Xeon).", "r²SCAN single point with independent-particle optics (20 atoms, 72 k-points, 1 k-point for the optics, 69 empty bands): 61 s on 4 vCPUs (Intel Xeon).", "Together these used 22 vCPU-minutes."]}}